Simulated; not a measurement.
{"formula": "PbC12N4H10Br2", "space_group": "P-1", "property": "doping limits", "method": {"name": "r²SCAN+rVV10 supercells of the charged native defects, at one k-point, corrected for their size, and set against HSE06's band edges", "program": "VASP 6.6.1, with our DFT code for the band edges and the permittivity, and pydefect 0.10.1 for the correction", "known_error": "Where two crystals' limits differed by 0.75 eV or more, the one with the lower value had reached the higher measured carrier density in 26 of 26 p-type pairs, mostly against three oxides, and 36 of 47 n-type ones, and in wide gaps the limits can be too hopeful by 0.7 eV or more."}, "notes": ["A limit is the Fermi level at which the first of these native defects costs nothing, and says nothing of whether a dopant dissolves or is shallow. The growth may be as rich in Br as the element is at 0 K, and isn't limited by the hot gas."], "caution": "Some of these results are doubtful; see the notes after them.", "structure": {"cell": {"a": 4.106, "b": 9.303, "c": 10.614, "alpha": 108.6, "beta": 94.8, "gamma": 91.84}, "sites": [["Pb", "1a", 0, 0, 0], ["C", "2i", 0.0389, 0.4074, 0.8062], ["C", "2i", 0.0929, 0.3061, 0.876], ["C", "2i", 0.1729, 0.6383, 0.3114], ["C", "2i", 0.2418, 0.5304, 0.3823], ["C", "2i", 0.2452, 0.8805, 0.2795], ["C", "2i", 0.3155, 0.7867, 0.3551], ["N", "2i", 0.0463, 0.8351, 0.1653], ["N", "2i", 0.4851, 0.5581, 0.4728], ["H", "2i", 0.088, 0.425, 0.3542], ["H", "2i", 0.1579, 0.5209, 0.8421], ["H", "2i", 0.2541, 0.3376, 0.9684], ["H", "2i", 0.3534, 0.9959, 0.3086], ["H", "2i", 0.4804, 0.8258, 0.446], ["Br", "2i", 0.4489, 0.7902, 0.8299]], "relaxed_in": "r²SCAN+rVV10", "starting_structure": "a measured one from the Crystallography Open Database"}, "values": {"host_band_gap_eV": 2.5, "p_type_limit_above_valence_band_eV": 1.29, "n_type_limit_below_conduction_band_eV": null, "growth_for_these_limits": "the one that needs the least gas"}, "ground_state": {"method": "r²SCAN+rVV10", "program": "our DFT code", "energy_above_hull_meV_per_atom": 253, "magnetic_order": "none"}, "notes_on_the_results": {"notes": ["The limits are from vacancies of Pb, C, N, H and Br; interstitial Pb, C, N, H and Br; the antisites Pb on C, Pb on N, Pb on H, Pb on Br, C on Pb, C on N, C on H, C on Br, N on Pb, N on C, N on H, N on Br, H on Pb, H on C, H on N, H on Br, Br on Pb, Br on C, Br on N and Br on H. Of the sites of C and H, only three each were calculated. Net charges are in brackets, with any spin. The elements' usual charges are no guide here, so each is taken with its electrons paired at growing charges of both signs, up to one that is too great for it, and beyond 4 only as far as its ions' full charges lead. Unpaired electrons are tried where one of those states has a level for them. A listed state needn't be the defect's stable one anywhere in the gap, and at a high charge may include carriers that the host traps beside it. A defect that rebuilds its bonds in a way that wasn't calculated may cost less, which would make a limit too hopeful. The supercell has 87 atoms, and its images lie 10.3 Å apart. There, at one mean-value k-point, away from Γ, VASP relaxed 488 defect structures with PBEsol, and then, with r²SCAN+rVV10, each defect's best at each charge that it held. A relaxation stops, often at its first step in the second functional, once it is predicted to gain under 4 meV more in the first or 8 meV in the second, and that gain is counted. One that runs out of steps may have up to 50 meV left. The size correction (after Kumagai and Oba) uses a static permittivity of 4.2 to 9.0 by axis.", "Aligned by the mean electrostatic potential, HSE06's valence-band top lies 0.35 eV below r²SCAN+rVV10's, and its conduction-band bottom 0.39 eV above r²SCAN+rVV10's, whose gap is 1.76 eV with the supercell's settings. These values leave out spin–orbit coupling, which narrows the ground state's gap by 0.03 eV. The chemical potentials are bounded by the crystal's competing phases, calculated in our DFT code with r²SCAN+rVV10 at 0 K, and by H₂ and N₂ at 1000 K and 1 bar, with free energies from CODATA and the NIST-JANAF tables. Any lower form of its own formula is ignored. These energies put the crystal 253 meV per atom above its competing phases of other formulas, so it is taken as level with them, which narrows the chemical potentials' range or fixes them. No growth is in equilibrium with so unstable a crystal. Its own atoms' chemical potentials are on average 0.25 eV higher than those that are used, and one element's may be many times that, which could shift a limit either way.", "p-type limit: 1.29 eV, counted from the valence-band top into the gap. With the Fermi level there, the Br vacancy (+) costs nothing. This is with chemical potentials, counted from the elements at 0 K, of 0.00 eV for Pb, 0.00 eV for C, −0.13 eV for N, −0.44 eV for H and −1.69 eV for Br, in equilibrium with elemental C, elemental Pb, solid C₃H₆N₆, solid Pb(NH₃)₂Br₂ (structure by analogy) and solid NH₄Br from the Materials Project. By these energies the crystal can't form from H₂ and N₂ at 1000 K and 1 bar (−0.71 eV for H and −1.03 eV for N), so the growth that needs the least of those gases is taken, whether or not it is the best. For p-type doping it is usually the worst. The limit depends on how stable solid Pb(NH₃)₂Br₂ really is, for which only a predicted structure was used.", "In that growth, with the Fermi level at the valence-band top, the formation energies, in the order in which the donors would pin it, are −1.29 eV for the Br vacancy (+), −1.08 eV for N on C (+), −0.91 eV for interstitial H (+), −1.75 eV for interstitial Pb (2+), −0.71 eV for Pb on H (+), −0.59 eV for Pb on Br (2+, spin 1/2), −0.10 eV for Pb on H (2+, spin 1/2), −0.04 eV for C on N (+), 0.24 eV for Pb on Br (+), 0.29 eV for the H vacancy (+), 1.03 eV for Pb on H (3+), 0.70 eV for H on Br (+, spin 1/2), 1.54 eV for H on Br (2+), 1.25 eV for H on C (+), 3.58 eV for N on Br (2+), 4.00 eV for Pb on C (2+), 2.12 eV for interstitial Br (+), 4.28 eV for the C vacancy (2+), 2.25 eV for Br on C (+), 2.33 eV for interstitial C (+, spin 1/2), 2.35 eV for C on H (+), 2.45 eV for interstitial N (+), 4.99 eV for Br on N (2+), 5.52 eV for C on Br (2+, spin 1/2), 3.05 eV for the C vacancy (+, spin 1/2), 6.57 eV for C on Pb (2+), 3.36 eV for N on Br (+, spin 1/2), 3.62 eV for Br on N (+, spin 1/2), 4.93 eV for C on Br (+, spin 1) and 5.46 eV for C on Pb (+, spin 1/2). Where a defect costs more at a greater charge, by these energies it never takes that charge with the Fermi level in the gap. For a lower form of the C vacancy (2+), the N vacancy (+), interstitial Pb (+), interstitial C (2+), a lower form of interstitial Br (+), a lower form of Pb on C (2+), Pb on C (4+), Pb on C (+), Pb on N (+), Pb on N (3+), a lower form of Pb on Br (+), Pb on Br (3+), C on Br (3+), N on Pb (+), a lower form of H on C (+), H on C (3+), H on N (2+), Br on Pb (+), Br on C (3+) and a lower form of Br on N (2+) there is only a rough estimate from PBEsol, by which each would pin the Fermi level later. Around the Br vacancy (+), its 5 nearest H (at first 2.79 to 3.13 Å away) move by under 0.05 Å on average, and its 2 nearest Pb (at first 3.00 Å away) move about 0.1 Å inwards.", "n-type limit: not settled, since the whole cell rearranged around one form of the C vacancy (2−), one form of the N vacancy (−), one form of interstitial C (2−), one form of N on H (2−), one form of H on C (−), one form of H on N (2−) and one form of Br on C (−), which might pin first. The structures that did settle put it at −0.54 eV or more, counted from the conduction-band bottom into the gap. Only with the Fermi level at that value would N on C (−) cost nothing. This is with chemical potentials, counted from the elements at 0 K, of 0.00 eV for Pb, 0.00 eV for C, −0.13 eV for N, −0.44 eV for H and −1.70 eV for Br, in equilibrium with elemental C, elemental Pb, solid NH₃ from the Materials Project, solid C₃H₆N₆ and solid NH₄Br from the Materials Project. By these energies the crystal can't form from H₂ and N₂ at 1000 K and 1 bar (−0.71 eV for H and −1.03 eV for N), so the growth that needs the least of those gases is taken, whether or not it is the best. For p-type doping it is usually the worst.", "In that growth, with the Fermi level at the conduction-band bottom, the formation energies, in the order in which the acceptors would pin it, are 0.54 eV for N on C (−), 0.61 eV for the N vacancy (−), 0.66 eV for interstitial H (−), 0.70 eV for H on C (−), 1.77 eV for the Pb vacancy (2−), 2.16 eV for N on H (2−), 2.50 eV for the C vacancy (2−), 1.27 eV for H on Pb (−), 1.43 eV for C on N (−), 1.54 eV for Pb on H (−), 3.49 eV for H on N (2−), 3.70 eV for N on Br (2−), 3.99 eV for interstitial C (2−), 2.01 eV for N on H (−, spin 1/2), 2.06 eV for the H vacancy (−), 2.17 eV for the C vacancy (−, spin 1/2), 2.18 eV for Pb on Br (−), 2.44 eV for interstitial N (−), 8.19 eV for C on Br (3−), 2.79 eV for H on N (−, spin 1/2), 3.16 eV for the Pb vacancy (−, spin 1/2), 3.23 eV for N on Br (−, spin 1/2), 3.26 eV for Pb on N (−), 3.66 eV for interstitial C (−, spin 1/2), 4.07 eV for Br on Pb (−), 4.36 eV for C on H (−), 5.89 eV for Br on C (−), 5.92 eV for C on Br (−, spin 1) and 6.63 eV for N on Pb (−). Where a defect costs more at a greater charge, by these energies it never takes that charge with the Fermi level in the gap. For interstitial Br (−), Pb on C (2−), Pb on C (4−), a lower form of Pb on N (−), C on Pb (2−), a lower form of C on H (−), a lower form of N on Pb (−), N on Pb (3−) and Br on Pb (3−) there is only a rough estimate from PBEsol, by which each would pin the Fermi level later. N on C (−) has 1 H at 1.02 Å, where C had 1 H at 1.09 Å.", "HSE06 often falls short in a gap this wide. DD-RSH-CAM, a hybrid whose exact exchange follows the crystal's screening in r²SCAN, puts the band edges 3.9 eV apart, by our DFT code and without spin–orbit coupling. With its edges in place of HSE06's, the same defects would give a p-type limit of 2.00 eV. In our tests on four oxides and nitrides, published n-type limits lay within about 0.2 eV of DD-RSH-CAM's, and three p-type ones between the two hybrids'.", "The Pb vacancy (2+), the Pb vacancy (+), the C vacancy (4+), the C vacancy (3+), the N vacancy (3+), the H vacancy (3+), the H vacancy (2+), the Br vacancy (3+), the Br vacancy (2+), interstitial Pb (4+), interstitial Pb (3+), interstitial C (4+), interstitial C (3+), interstitial N (3+), interstitial N (2+), interstitial H (3+), interstitial H (2+), interstitial Br (3+), interstitial Br (2+), Pb on C (6+), Pb on N (5+), Pb on Br (5+), C on Pb (4+), C on Pb (3+), C on N (3+), C on N (2+), C on H (3+), C on H (2+), N on Pb (3+), N on Pb (2+), N on C (3+), N on C (2+), N on H (2+), N on H (+), N on Br (4+), N on Br (3+), H on Pb (+), H on C (5+), H on C (4+), H on N (4+), H on N (3+), H on Br (4+), H on Br (3+), Br on Pb (3+), Br on Pb (2+), Br on N (4+), Br on N (3+), Br on H (2+) and Br on H (+) are left out, since each doesn't hold that charge here, and takes electrons from the valence band or from distant atoms. The Pb vacancy (4−), the Pb vacancy (3−), the C vacancy (4−), the N vacancy (3−), the H vacancy (3−), the H vacancy (2−), the Br vacancy (−), interstitial Pb (2−), interstitial C (4−), interstitial N (3−), interstitial H (3−), interstitial H (2−), interstitial Br (3−), interstitial Br (2−), Pb on N (3−), Pb on H (3−), Pb on H (2−), Pb on Br (3−), C on Pb (4−), C on N (3−), C on N (2−), C on H (3−), C on H (2−), C on Br (2−), N on Pb (5−), N on C (3−), N on C (2−), N on H (4−), N on H (3−), N on Br (4−), H on Pb (3−), H on C (3−), H on C (2−), H on N (4−), H on Br (2−), H on Br (−), Br on Pb (5−), Br on C (3−), Br on N (2−), Br on H (2−) and Br on H (−) are left out, since each doesn't hold that charge here, and gives electrons to the conduction band or to distant atoms. Whether a defect holds a charge was tested only in PBEsol or r²SCAN, so a state that is left out might be held with the Fermi level between r²SCAN's band edge and HSE06's. A hole or an electron in a wide orbital that is made of a band's own states is taken to move with that band's edge from r²SCAN to HSE06. The formation energies above include that change, which is 0.71 eV for the C vacancy (2+), 0.35 eV for the C vacancy (+, spin 1/2), 0.71 eV for C on Pb (2+), 0.35 eV for C on Br (2+, spin 1/2), 0.71 eV for H on Br (2+), 0.71 eV for Br on N (2+), 0.35 eV for the Pb vacancy (−, spin 1/2), 0.77 eV for interstitial C (2−), 0.39 eV for interstitial C (−, spin 1/2), 0.77 eV for Pb on H (−), 0.77 eV for C on N (−), 0.39 eV for C on Br (−, spin 1), 0.77 eV for C on Br (3−), 0.77 eV for N on C (−) and 0.77 eV for H on N (2−).", "The remaining notes are on the crystal's structure and ground state.", "Spin–orbit coupling narrows the gap in r²SCAN+rVV10 little, if at all. In our tests on such compounds of Pb, Bi or Po, that gap was typically 20 to 30% narrower than HSE06's, which may itself be too wide."]}, "run_times": {"this_property": ["Our DFT code, r²SCAN single point, 2 runs (29 atoms): 8 s (30 k-points) and 11 s (120 k-points) on 16 vCPUs (AMD EPYC).", "Our DFT code, r²SCAN single point with band energies, 3 runs (29 atoms, 30 k-points): from 6 s (bands at 23 k-points) to 15 s (bands at 15 k-points) on 16 vCPUs, summing to 33 s.", "Our DFT code, HSE06 single point with band energies (29 atoms, 30 k-points, bands at 3 k-points): 6.4 min on 16 vCPUs (Intel Xeon).", "Our DFT code, r²SCAN single point with band energies (29 atoms, 63 k-points, bands at 4 k-points): 8 s on 16 vCPUs (AMD EPYC).", "Our DFT code, r²SCAN DFPT Γ-point phonons, permittivity and Born charges with their ground state (29 atoms, 48 k-points, further k-points of its own for the field's response): 1.9 min on 16 vCPUs (Intel Xeon).", "pydefect, finite-size charge corrections, 551 runs: 1 to 5 s each on 4 vCPUs, summing to 26 min.", "Our DFT code, r²SCAN DFPT permittivity and Born charges with their ground state (29 atoms, 48 k-points, further k-points of its own for the field's response): 26 s on 16 vCPUs (AMD EPYC).", "Our DFT code, RPA@r²SCAN dielectric matrix at one q-point with its ground state (29 atoms, 2 k-points, 1,594 empty bands, 150 eV screening cutoff): 27 s on 16 vCPUs (AMD EPYC).", "Our DFT code, DD-RSH-CAM single point (29 atoms, 30 k-points): 3.7 min on 16 vCPUs (Intel Xeon).", "Our DFT code, DD-RSH-CAM's screened stand-in single point with band energies (29 atoms, 30 k-points, bands at 3 k-points): 3.0 min on 16 vCPUs (AMD EPYC).", "Its runs, timed or not, include those on the perfect crystal, and any on an element, but not those behind its hull of competing phases."]}}